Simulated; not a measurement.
{"formula": "IrAs2", "space_group": "P2_1/c", "property": "effective masses", "method": {"name": "r²SCAN without spin–orbit coupling or phonons, as the bare bands' conductivity masses, averaged over each edge's carriers at 300 K", "program": "The DFT code and BoltzTraP2 26.3.1", "known_error": "In our tests against HSE06 with spin–orbit coupling, r²SCAN's mean masses were 8% off for the electrons of 12 semiconductors and 13% off for the holes of nine, which were mostly too light."}, "notes": ["A carrier's mass is the harmonic mean over directions.", "The distance to the next band is the least at one k-point, among the states within 0.1 eV of the edge.", "Coordinates of k are in the reciprocal axes of the conventional cell."], "caution": "Some of these results are doubtful; see the notes after them.", "structure": {"cell": {"a": 6.09, "b": 6.097, "c": 6.189, "beta": 112.89}, "sites": [["Ir", "4e", 0.2275, 0.0004, 0.2085], ["As", "4e", 0.1616, 0.1291, 0.8161], ["As", "4e", 0.3456, 0.6256, 0.1265]], "relaxed_in": "r²SCAN", "starting_structure": "a measured one from the Crystallography Open Database"}, "values": {"electron_mass_mₑ": 1.3, "electron_masses_by_direction_mₑ": {"along a": 0.89, "along b": 1.4, "normal to the ab plane": 2.1}, "electron_density_of_states_mass_mₑ": 1.3, "effective_density_of_conduction_states_at_300_K_per_cm3": 3.8e+19, "conduction_bottom_at": "Γ", "distance_to_the_next_conduction_band_eV": 0.88, "hole_mass_mₑ": 0.39, "hole_masses_by_direction_mₑ": {"at 29° from a": 0.31, "along b": 0.36, "at 29° from the normal to the ab plane": 0.54}, "hole_density_of_states_mass_mₑ": 1.0, "effective_density_of_valence_states_at_300_K_per_cm3": 2.6e+19, "valence_top_at": "zone-boundary point k = (0.5, 0, 0)", "distance_to_the_next_valence_band_eV": 0.0}, "ground_state": {"method": "r²SCAN", "program": "dft", "energy_above_hull_meV_per_atom": 0, "magnetic_order": "none"}, "notes_on_the_results": {"notes": ["HSE06 puts the valence top near k = (0.43, 0.49, −0.54), so the holes' masses may differ from these.", "The remaining notes are on the crystal's structure and ground state.", "At its size, the gap in r²SCAN is typically 20 to 40% too narrow, by our tests, and can be under half the real one."]}, "run_times": {"this_property": ["r²SCAN single point with band energies, 5 runs (12 atoms, 5×5×5 k-mesh): from 9 s (bands at 75 k-points) to 23 s (bands at 263 k-points) on 16 vCPUs, summing to 78 s.", "r²SCAN single point with band energies (12 atoms, 5×5×5 k-mesh, bands at 40 k-points): 22 s on 4 vCPUs (AMD EPYC).", "BoltzTraP2, band interpolation and Boltzmann transport (12 atoms, 6 bands, 620 irreducible k-points): 34 s on 4 vCPUs (AMD EPYC).", "Together these used 25 vCPU-minutes."]}}